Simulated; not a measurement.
{"material": "amorphous Sn₆₄Zr₃₀Zn₆ oxide", "nominal_atomic_percent": {"O": 65.99, "Sn": 21.77, "Zn": 2.04, "Zr": 10.2}, "how_its_cells_were_made": "The learned potential PET-MAD-S 1.6 cooled 6 melts of about 98 atoms (starting temperature 3500 to 4200 K) at 82 to 230 K/ps, with its pressure corrected to DFT's, to 45% of their starting temperature, and then to 300 K in a few ps. VASP, in r²SCAN+rVV10 without spin, then relaxed each glass's atoms and volume at 0 K. Springs kept the hot anions from pairing. So fast a quench leaves more disorder than a real glass has, and the composition may really crystallise or unmix.", "cell": "Number 1 of 6. One cell's values scatter about the glass's.", "atoms_in_the_cell": {"O": 66, "Sn": 22, "Zn": 2, "Zr": 10}, "structure": {"method": "A learned potential's quench, last relaxed in r²SCAN+rVV10 by our DFT code.", "cubic_cell_side_angstrom": 10.828, "positions_angstrom": {"O": [[6.62, 3.78, 8.02], [6.59, 9.35, 8.07], [0.62, 6.83, 6.67], [4.06, 5.36, 9.58], [8.09, 3.93, 1.05], [4.71, 7.94, 9.44], [3.04, 1.01, 4.77], [0.73, 0.77, 6.49], [0.18, 10.0, 0.37], [3.28, 4.99, 1.39], [8.76, 10.49, 1.82], [0.04, 5.21, 1.34], [5.51, 8.77, 5.7], [9.28, 7.81, 0.59], [3.89, 10.25, 7.05], [8.82, 9.62, 6.23], [8.23, 6.56, 2.43], [9.22, 4.82, 9.71], [1.27, 5.12, 8.36], [7.84, 1.73, 10.41], [5.92, 1.05, 1.69], [10.68, 2.3, 1.0], [2.89, 2.24, 7.95], [1.93, 3.16, 10.1], [2.54, 8.39, 8.16], [3.54, 10.39, 0.76], [1.6, 9.34, 5.64], [10.37, 1.92, 8.73], [7.15, 6.69, 5.0], [5.87, 4.96, 2.43], [6.89, 5.86, 10.37], [9.0, 10.47, 9.48], [5.66, 3.49, 0.13], [9.03, 7.1, 6.6], [4.94, 10.3, 3.47], [2.02, 6.36, 4.42], [7.67, 3.78, 4.94], [0.46, 7.16, 9.57], [5.09, 0.93, 9.47], [8.02, 1.98, 2.9], [2.69, 7.79, 0.3], [2.88, 1.99, 1.21], [9.97, 7.08, 4.22], [7.39, 8.9, 3.33], [8.7, 7.58, 8.95], [2.11, 10.49, 2.82], [3.78, 4.37, 5.44], [6.66, 9.41, 10.73], [9.52, 4.59, 6.88], [4.52, 6.55, 3.84], [3.66, 6.35, 7.26], [10.78, 9.48, 7.9], [1.41, 3.59, 6.25], [10.35, 9.68, 4.03], [5.44, 7.34, 1.22], [6.27, 6.91, 7.64], [6.82, 0.61, 4.97], [0.25, 1.73, 3.67], [4.66, 2.77, 3.18], [10.02, 4.55, 3.96], [1.82, 4.1, 3.16], [2.01, 0.13, 9.34], [5.09, 1.88, 6.25], [9.06, 1.78, 5.91], [0.63, 7.86, 2.27], [7.62, 1.1, 7.8]], "Sn": [[3.79, 4.76, 3.38], [1.05, 3.11, 8.28], [6.78, 7.74, 9.54], [7.1, 0.05, 3.02], [4.95, 10.78, 5.43], [6.86, 0.12, 9.42], [5.01, 5.46, 0.5], [7.36, 8.24, 6.42], [1.88, 10.17, 7.53], [1.06, 0.14, 4.48], [9.44, 2.65, 4.17], [4.5, 8.28, 7.45], [8.97, 5.73, 0.75], [1.81, 9.22, 1.31], [0.61, 5.93, 3.16], [8.76, 5.53, 5.23], [3.89, 0.85, 2.45], [3.2, 2.56, 6.02], [6.44, 3.04, 2.04], [7.44, 3.69, 9.9], [10.12, 8.77, 9.79], [2.11, 5.57, 6.23]], "Zn": [[5.23, 5.22, 7.97], [4.7, 8.93, 0.36]], "Zr": [[7.06, 2.44, 6.39], [9.6, 0.49, 7.44], [9.58, 0.87, 0.39], [9.36, 8.49, 2.55], [1.44, 3.48, 1.21], [10.05, 6.04, 8.14], [10.53, 8.44, 5.74], [2.52, 6.79, 9.39], [3.29, 1.41, 10.01], [6.24, 7.08, 3.14]]}}, "density": {"method": "The volume that VASP's r²SCAN+rVV10 gave after the learned potential's quench.", "known_error": "It was 4% from the measured density (root mean square) in 45 oxide glasses and dense films.", "g_per_cm3": 6.16}, "thermal_conductivity": {"method": "Calculated by the harmonic theory of Allen and Feldman, in r²SCAN+rVV10 without spin, by our plane-wave PAW DFT code. That relaxed the cell's atoms again at its volume, to 0.003 eV/Å, and found its force constants by perturbation theory, at 500 eV and Γ. They were interpolated to 4×4×4 wavevectors, with the long-ranged forces of the Born charges. A mode's diffusivity sums its couplings to the others by the heat flux, and we gave that sum's delta function a Gaussian's standard deviation of 1.1 meV, which is four spacings of the lower half of the modes. The modes have Bose–Einstein statistics, and the structure is frozen at every temperature. Anharmonicity, the long free paths of sound waves, any electrons' heat and a film's interfaces are left out.", "known_error": "It usually reads low, and it failed its check on films. For about 55 bulk oxide glasses at room temperature, it gave a median 0.8 of the measured value, and 0.65 to 1.1 for eight in ten. About a quarter of those were measured as diffusivities, which we multiplied by our own heat capacities. For 19 oxide and nitride films the median was 0.8 too, but that range was 0.5 to 1.6, and it predicted the changes between one laboratory's films no better than assuming none. In–Zn and In–Ga–Zn oxides read 0.45 to 0.75, and no oxide of Hf or Zr could be checked. Other temperatures are nearly unchecked, and the cold values can be much lower still, as Si₃N₄'s was at 100 K.", "at_300_k_w_per_m_k": 0.856, "along_x_y_and_z_at_300_k_w_per_m_k": [0.895, 0.874, 0.799], "by_temperature_w_per_m_k": {"100 K": 0.431, "150 K": 0.595, "200 K": 0.713, "250 K": 0.797, "300 K": 0.856, "400 K": 0.929, "500 K": 0.969, "600 K": 0.994}}, "dielectric_response": {"method": "Perturbation theory in r²SCAN+rVV10 by our DFT code, on a shifted 2×2×2 mesh, with the ions' part from the harmonic modes at Γ. One soft mode can dominate that part in a cell.", "known_error": "These weren't themselves checked against measurements. In 356 oxide cells both constants were a median 2% above those of a method in VASP, whose static constant erred by about 25% against measured oxides. That one was 1.6 to 1.8 times too high for five of nine films with much La or Zr, and only 0.4 to 0.6 of the four highest measured constants, those of Nb₂O₅, SrTa₂O₆, LaLuO₃ and a bismuth borate.", "electronic_dielectric_constant": 4.31, "static_dielectric_constant": 16.2, "mean_born_charges_e": {"O": -2.22, "Sn": 4.14, "Zn": 2.19, "Zr": 5.08}}, "notes_on_the_results": {"remarks": ["1 of the 6 melts showed Bragg peaks at first, and ended amorphous only when cooled again, faster."]}, "run_times": ["r²SCAN+rVV10 relaxation, perturbation theory with a field and Allen–Feldman sums in our DFT code (100 atoms): 656 s on 16 vCPUs (AMD EPYC)."]}